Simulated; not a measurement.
{"material": "amorphous Sb₁₁Te₈₉", "family": "selector and phase-change alloys", "design": {"base": "Te", "second": "Sb", "second_percent": 11, "third": null, "third_percent": 0, "fourth": null, "fourth_percent": 0}, "nominal_atomic_percent": {"Sb": 11.0, "Te": 89.0}, "method": "One cell of this glass. A learned potential (a NEP) made a melt of about 100 atoms at 1400 K. The DFT code then cooled it on r²SCAN+rVV10's own forces, from 1200 to 300 K at 14 K/ps under 0.3 GPa, at Γ, with large-core PAW datasets, a cutoff of 300 eV, a smearing of 0.15 eV, steps of 12 fs and a loose convergence of the electrons. It then relaxed the atoms and the volume at 0 K, with its usual datasets. One cell's values scatter about the glass's. The load was chosen to bring six trial glasses near their measured densities when a learned potential cooled them. So fast a quench leaves more disorder than a real glass has, and the composition may really crystallise or unmix. The DFT code calculated the cells in r²SCAN+rVV10 at Γ, without spin. A cell counts as relaxed if no force is over 0.15 eV/Å. A learned potential proposes how the ions follow a strain or a field, and directions in which it slides are pinned. That can leave one cell's modulus a fifth too high. The moduli are Voigt's averages, an upper bound. Neighbours are counted within 0.4 Å of the sum of their covalent radii but not across four-membered rings, and their means are over the atoms. The mean bond length averages each kind of bond's median. The formation energy is from the elements' crystals, in the same build and at the same cutoff but on their own k-meshes, with no correction. The electrons' responses are plain r²SCAN's. ε∞ and the Born charges are by perturbation theory, on a shifted 2×2×2 mesh. The spectrum is the DFT code's, of independent electrons on a 2×2×2 mesh, with the empty bands raised by HSE06's shift. Tauc's line is fitted where α is 100,000 to 400,000 per cm. The index is at 1550 nm, from that spectrum alone. The index leaves out the defects' absorption, below the Tauc gap or under 0.25 eV in r²SCAN. From that cut up to the foot of the range of Tauc's fit, or to 0.2 eV above the cut if that is higher, ε₂ is capped by a curve of Tauc's form, (1 − cut/E)², which is scaled to meet the spectrum there, so that ε₂ falls to zero with no step. That shape is a choice. The cut, and the share of ε₂ that the cap keeps, are the whole glass's. A nearly gapless cell's index can be a fifth from the others'. In plain r²SCAN this cell's gap is 0.39 eV at Γ, but 0.22 eV on the spectrum's mesh, so a gap at Γ overstates its band gap.", "check_against_measurements": "None of these values has been checked against measurements.", "atoms_in_the_cell": {"Sb": 12, "Te": 92}, "density_g_per_cm3": 5.624, "youngs_modulus_gpa": null, "mean_coordination": 2.308, "mean_bond_length_angstrom": 2.823, "formation_energy_ev_per_atom": 0.092, "refractive_index": 4.831, "tauc_gap_ev": 0.508, "bulk_modulus_gpa": null, "shear_modulus_gpa": null, "hse06_gap_between_levels_at_gamma_ev": 0.618, "failures": ["It gave no response to a field. Its gap in r²SCAN is under 0.25 eV, at Γ or on a 2×2×2 mesh, which is too narrow for a response to a field."], "structure_relaxed_by_dft": {"cubic_cell_side_angstrom": 15.738, "positions_angstrom": {"Sb": [[7.039, 12.885, 12.106], [4.704, 8.79, 12.479], [14.976, 2.547, 8.327], [4.438, 15.297, 13.431], [10.525, 0.097, 11.849], [2.749, 1.46, 6.555], [8.839, 6.309, 4.518], [2.783, 7.941, 4.574], [13.549, 7.796, 6.362], [4.78, 9.696, 7.74], [4.357, 2.872, 0.014], [3.72, 4.014, 3.725]], "Te": [[5.131, 5.863, 10.024], [8.928, 8.813, 7.549], [2.477, 15.609, 10.262], [9.31, 7.816, 12.611], [14.149, 13.333, 13.051], [6.031, 0.064, 9.928], [9.562, 4.43, 15.481], [11.641, 7.948, 14.06], [3.725, 8.726, 1.954], [10.291, 6.571, 10.244], [10.311, 8.662, 5.157], [11.13, 4.789, 7.161], [0.542, 8.173, 7.286], [11.9, 1.969, 0.68], [1.568, 0.146, 0.441], [12.701, 7.808, 10.04], [10.57, 10.988, 2.136], [10.371, 2.717, 4.053], [8.681, 10.45, 0.143], [8.786, 0.966, 9.516], [15.032, 3.06, 14.531], [2.435, 14.252, 7.251], [13.038, 12.356, 10.604], [8.492, 0.684, 13.641], [4.757, 4.194, 6.341], [5.245, 6.938, 5.701], [13.765, 5.076, 5.902], [4.286, 15.291, 0.586], [6.869, 2.829, 1.36], [10.697, 5.245, 2.763], [2.103, 2.468, 9.36], [1.967, 10.961, 14.424], [13.172, 8.703, 1.695], [5.223, 5.538, 15.245], [5.932, 10.886, 13.841], [12.705, 15.618, 14.469], [8.532, 7.679, 0.517], [10.974, 10.728, 11.542], [12.521, 10.954, 7.769], [11.283, 0.417, 6.1], [6.896, 7.291, 2.73], [1.062, 4.745, 4.959], [10.761, 12.177, 5.953], [8.818, 13.469, 14.136], [8.062, 4.776, 7.402], [6.483, 11.735, 2.324], [1.618, 5.561, 7.566], [15.505, 1.737, 5.556], [2.722, 10.118, 10.856], [1.729, 11.476, 1.38], [7.846, 3.053, 5.066], [15.125, 7.361, 0.228], [5.144, 2.254, 13.133], [0.771, 6.775, 10.658], [7.585, 0.171, 1.545], [14.578, 14.77, 5.724], [15.072, 11.363, 6.671], [7.095, 10.551, 6.297], [1.566, 6.431, 13.293], [14.227, 1.348, 11.581], [14.518, 5.395, 2.233], [9.825, 14.283, 7.574], [12.455, 14.143, 2.941], [0.26, 3.261, 1.429], [14.11, 5.447, 10.563], [0.817, 12.366, 8.748], [1.269, 13.886, 4.632], [14.667, 9.106, 4.002], [8.771, 3.583, 12.912], [0.108, 13.766, 1.52], [5.033, 13.098, 4.326], [11.492, 13.632, 0.325], [1.671, 15.707, 13.118], [1.732, 3.627, 13.357], [7.135, 3.955, 9.909], [14.312, 15.692, 9.139], [15.348, 9.655, 13.732], [6.571, 8.241, 10.399], [11.616, 2.707, 11.904], [11.71, 2.298, 8.27], [13.469, 11.438, 14.976], [3.15, 10.605, 5.493], [2.887, 6.434, 0.708], [3.322, 1.286, 3.631], [13.743, 0.859, 2.4], [5.545, 0.813, 7.308], [8.828, 12.973, 3.315], [12.077, 5.3, 14.75], [3.833, 12.636, 10.809], [5.674, 12.221, 8.564], [6.881, 15.303, 4.181], [8.63, 11.452, 10.221]]}}, "notes_on_the_results": {"why_null": "Values of youngs_modulus_gpa, bulk_modulus_gpa and shear_modulus_gpa that aren't known to be sound are left out."}, "run_times": ["melt and quench on a learned NEP in LAMMPS, and an anneal on PET-MAD-S 1.6, of which only 4 hot melts are used here, 6 runs (97 to 104 atoms): 1,026 to 1,407 s each on 4 vCPUs (AMD EPYC).", "r²SCAN+rVV10 dynamics in the DFT code, for one of a quench's four stages, 16 runs (97 to 104 atoms): 173 to 314 s each on one H100.", "r²SCAN+rVV10 relaxation, 4 runs (97 to 104 atoms): 241 to 562 s each on 8 vCPUs (AMD EPYC, Intel Xeon).", "r²SCAN optical spectrum and HSE06 levels in the DFT code, 4 runs (97 to 104 atoms): 140 to 240 s each on 16 vCPUs (AMD EPYC).", "r²SCAN+rVV10 elastic constants in the DFT code, with the ions' moves proposed by the learned potential PET-MAD-S 1.6, 4 runs (97 to 104 atoms): 266 to 599 s each on 16 vCPUs (AMD EPYC, Intel Xeon).", "r²SCAN response to a field in the DFT code, 2 runs (97 to 98 atoms): 33 to 38 s each on one H100.", "r²SCAN+rVV10 force constants in the DFT code, along moves proposed by the learned potential PET-MAD-S 1.6, 2 runs (97 to 98 atoms): 180 to 393 s each on 16 vCPUs (Intel Xeon)."]}